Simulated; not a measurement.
{"material": "amorphous Hf₅₅Ta₃₈Si₇ oxide", "family": "amorphous high-κ oxides", "design": {"base": "Hf", "second": "Ta", "second_percent": 38, "third": "Si", "third_percent": 7, "fourth": null, "fourth_percent": 0, "nitrogen": 0}, "nominal_atomic_percent": {"Hf": 17.24, "O": 68.65, "Si": 2.19, "Ta": 11.91}, "method": "One cell of this glass, which learned potentials quenched from the melt and DFT then relaxed. One cell's values scatter about the glass's. Springs kept the hot anions from pairing. So fast a quench leaves more disorder than a real glass has, and the composition may really crystallise or unmix. VASP then calculated the cells in r²SCAN+rVV10 at one k-point, without spin. A cell counts as relaxed if no force is over 0.15 eV/Å. A learned potential proposes how the ions follow a strain or a field, and directions in which it slides are pinned. That can leave one cell's modulus a fifth too high. The moduli are Voigt's averages, an upper bound. Neighbours are counted within 1.32 times the cation's usual distance to its three nearest anions, and their means are over the cations. The mean bond length averages each kind of bond's median. The formation energy is from the elements' crystals and molecules, whose runs had their own cutoff and k-meshes, with no correction. The electrons' responses are plain r²SCAN's. The spectrum is of independent electrons on a finer mesh, with the empty bands raised by HSE06's shift. Tauc's line is fitted where α is 30,000 to 200,000 per cm, and no gap is given where it ends well below the cells' lowest transitions. The index is at 633 nm, from ε∞ in a finite field, with that spectrum's dispersion.", "check_against_measurements": {"summary": "Against measurements on dense films and bulk glasses of oxides and oxynitrides, this method's mean error, and its root-mean-square error in a change, were: density 1% low and 5% (45 cases); Young's modulus 18% low and 21% (29 cases); index 1% high and 3% (34 cases); dielectric constant κ 3% low and 37% (76 cases); Tauc gap 13% low and 23% (31 cases, and 1 with no value). Over amorphous materials of all sorts, they were 1% high and 2% for 50 bond lengths, and 1% high and 13% for 53 coordination numbers. No formation energy or thermal conductivity was compared.", "properties": {"density": {"bar": "met", "least_change_taken_as_resolved": "12%"}, "Young's modulus": {"bar": "missed, with an error in a change of 21% (23% among films), against a bar of 11% and 64% for predicting no change", "least_change_taken_as_resolved": "26%"}, "refractive index": {"bar": "missed, with an error in a change of 4.1% among films, against a bar of 3.5% and 19% for predicting no change", "least_change_taken_as_resolved": "7%"}, "dielectric constant κ": {"bar": "missed, with an error in a change of 37% (45% among films), against a bar of 15% and 90% for predicting no change", "least_change_taken_as_resolved": "57%"}, "Tauc gap": {"bar": "missed, with an error in a change of 23%, against a bar of 9% and 39% for predicting no change", "least_change_taken_as_resolved": "26%"}, "mean bond length": {"bar": "missed, with an error in a change of 2.7% among films, against a bar of 2% and 22% for predicting no change", "least_change_taken_as_resolved": "4%"}, "mean coordination number": {"bar": "missed, with an error in a change of 13% (15% among films), against a bar of 10% and 69% for predicting no change", "least_change_taken_as_resolved": "17%"}}}, "atoms_in_the_cell": {"Hf": 18, "O": 70, "Si": 2, "Ta": 12}, "density_g_per_cm3": 8.419, "youngs_modulus_gpa": 114.385, "mean_coordination": 6.062, "mean_bond_length_angstrom": 2.036, "formation_energy_ev_per_atom": -3.396, "static_dielectric_constant": 17.647, "refractive_index": 2.077, "tauc_gap_ev": 4.777, "bulk_modulus_gpa": 100.642, "shear_modulus_gpa": 43.639, "electronic_dielectric_constant": 4.168, "hse06_gap_between_levels_at_gamma_ev": 4.481, "failures": [], "structure_from_the_learned_potential": {"cubic_cell_side_angstrom": 10.965, "positions_angstrom": {"Hf": [[2.424, 6.661, 2.078], [5.793, 0.311, 3.305], [1.879, 3.722, 10.795], [7.127, 3.145, 6.04], [0.187, 5.8, 9.15], [7.276, 8.83, 1.459], [4.392, 5.079, 4.277], [7.42, 6.145, 8.221], [9.21, 3.074, 8.853], [8.334, 2.265, 3.054], [1.015, 9.83, 4.047], [8.431, 9.872, 8.646], [5.826, 3.549, 9.691], [4.042, 2.453, 6.386], [7.398, 6.352, 4.585], [10.002, 4.451, 5.68], [3.982, 5.76, 8.385], [8.329, 9.751, 4.757]], "O": [[6.778, 1.485, 1.677], [7.539, 10.174, 10.848], [7.905, 3.113, 10.504], [4.175, 1.118, 4.675], [7.579, 8.101, 5.891], [2.216, 2.256, 7.062], [3.366, 7.593, 9.0], [2.148, 5.139, 9.295], [8.339, 3.904, 1.989], [9.384, 8.635, 1.33], [9.411, 6.088, 4.248], [3.435, 7.876, 0.895], [5.272, 3.964, 5.803], [7.892, 7.891, 3.267], [10.922, 3.822, 10.016], [1.848, 2.387, 1.556], [2.688, 9.458, 2.938], [9.222, 0.703, 4.546], [8.803, 2.385, 6.93], [4.265, 5.666, 2.119], [1.527, 0.935, 3.566], [2.774, 6.33, 4.019], [7.842, 5.339, 6.316], [6.31, 5.07, 3.673], [4.355, 3.646, 8.269], [5.43, 9.527, 1.959], [3.047, 3.395, 4.668], [5.719, 7.068, 7.474], [7.671, 10.408, 2.913], [0.888, 6.744, 7.525], [1.644, 5.137, 1.19], [10.827, 1.448, 8.134], [0.671, 5.394, 5.126], [0.689, 7.758, 2.398], [1.636, 8.389, 5.288], [8.278, 7.9, 8.607], [8.784, 5.451, 9.818], [5.308, 7.131, 4.79], [4.047, 0.685, 2.152], [9.433, 1.3, 1.024], [6.138, 9.994, 4.956], [0.713, 10.912, 5.812], [10.092, 8.902, 4.201], [3.438, 5.823, 6.449], [0.333, 7.401, 10.43], [4.085, 9.144, 6.874], [7.179, 6.887, 0.853], [5.96, 1.446, 9.708], [4.484, 3.299, 2.629], [6.189, 4.383, 0.703], [4.25, 9.99, 10.321], [9.612, 6.027, 1.513], [10.076, 4.689, 7.698], [8.509, 3.575, 4.614], [10.142, 9.874, 9.882], [2.011, 1.822, 9.948], [1.761, 9.931, 0.355], [10.964, 2.714, 5.575], [6.747, 1.834, 4.329], [6.396, 10.219, 8.157], [5.933, 1.663, 7.005], [5.775, 5.6, 9.397], [7.254, 3.841, 8.196], [1.789, 10.08, 8.491], [8.972, 10.404, 6.767], [8.571, 1.042, 9.244], [3.985, 0.552, 8.078], [0.077, 10.439, 2.168], [10.407, 2.518, 3.043], [3.975, 3.793, 0.039]], "Si": [[4.74, 4.319, 1.39], [5.623, 0.67, 8.284]], "Ta": [[7.783, 1.126, 0.057], [3.506, 9.398, 8.703], [9.851, 7.335, 2.836], [3.54, 9.69, 1.25], [5.637, 8.433, 6.068], [0.054, 9.062, 0.283], [10.233, 1.096, 6.127], [3.118, 1.983, 3.305], [1.787, 6.651, 5.857], [8.073, 5.21, 0.664], [1.679, 1.055, 8.352], [0.275, 1.355, 1.982]]}}, "structure_relaxed_by_dft": {"cubic_cell_side_angstrom": 10.897, "positions_angstrom": {"Hf": [[2.438, 6.688, 2.066], [5.725, 0.306, 3.287], [1.869, 3.717, 10.749], [7.076, 3.13, 5.97], [0.173, 5.786, 9.107], [7.213, 8.767, 1.439], [4.36, 5.067, 4.263], [7.382, 6.075, 8.169], [9.183, 3.058, 8.787], [8.302, 2.179, 3.031], [1.013, 9.773, 4.041], [8.368, 9.796, 8.599], [5.809, 3.512, 9.652], [3.99, 2.455, 6.375], [7.353, 6.314, 4.559], [9.94, 4.392, 5.63], [3.967, 5.708, 8.358], [8.282, 9.683, 4.734]], "O": [[6.721, 1.474, 1.646], [7.454, 10.069, 10.727], [7.869, 3.079, 10.436], [4.13, 1.122, 4.654], [7.545, 8.035, 5.878], [2.168, 2.322, 7.081], [3.36, 7.537, 8.973], [2.124, 5.113, 9.24], [8.344, 3.828, 1.961], [9.3, 8.574, 1.298], [9.346, 6.021, 4.194], [3.383, 7.894, 0.821], [5.229, 3.954, 5.787], [7.837, 7.859, 3.256], [10.85, 3.787, 9.998], [1.861, 2.42, 1.577], [2.681, 9.36, 2.938], [9.199, 0.678, 4.505], [8.783, 2.418, 6.844], [4.281, 5.712, 2.1], [1.509, 0.901, 3.509], [2.751, 6.307, 4.004], [7.819, 5.275, 6.262], [6.29, 4.997, 3.66], [4.338, 3.608, 8.233], [5.384, 9.474, 1.958], [2.998, 3.395, 4.672], [5.678, 6.983, 7.422], [7.638, 10.366, 2.878], [0.849, 6.743, 7.497], [1.661, 5.149, 1.195], [10.738, 1.453, 8.111], [0.662, 5.363, 5.092], [0.675, 7.747, 2.346], [1.631, 8.357, 5.284], [8.238, 7.828, 8.573], [8.767, 5.399, 9.733], [5.269, 7.066, 4.757], [4.003, 0.704, 2.132], [9.399, 1.217, 0.933], [6.102, 9.912, 4.91], [0.77, 10.861, 5.836], [10.037, 8.815, 4.21], [3.408, 5.77, 6.432], [0.37, 7.396, 10.384], [4.012, 9.065, 6.792], [7.156, 6.822, 0.873], [5.897, 1.409, 9.646], [4.426, 3.33, 2.629], [6.183, 4.345, 0.724], [4.22, 9.981, 10.252], [9.613, 5.972, 1.476], [10.055, 4.638, 7.649], [8.47, 3.518, 4.543], [10.065, 9.839, 9.827], [1.974, 1.789, 9.931], [1.709, 10.061, 0.417], [0.042, 2.676, 5.495], [6.706, 1.792, 4.308], [6.298, 10.099, 8.071], [5.905, 1.645, 6.952], [5.761, 5.558, 9.371], [7.213, 3.809, 8.141], [1.754, 9.984, 8.479], [8.914, 10.341, 6.721], [8.45, 1.021, 9.12], [3.925, 0.558, 7.99], [0.006, 10.331, 2.2], [10.36, 2.445, 2.962], [3.965, 3.821, 0.031]], "Si": [[4.729, 4.343, 1.39], [5.57, 0.651, 8.213]], "Ta": [[7.718, 1.091, 0.029], [3.484, 9.334, 8.641], [9.783, 7.293, 2.812], [3.509, 9.704, 1.232], [5.595, 8.377, 6.042], [0.052, 9.043, 0.314], [10.184, 1.086, 6.103], [3.06, 2.018, 3.293], [1.77, 6.615, 5.841], [8.074, 5.14, 0.665], [1.668, 1.04, 8.317], [0.299, 1.291, 1.893]]}}, "run_times": ["melt and quench on the learned potential PET-MAD-S 1.6 (with VASP's single points, to correct its pressure), 6 runs (99 to 102 atoms): 3,891 to 9,817 s each on 4 vCPUs (AMD EPYC, Intel Xeon).", "r²SCAN+rVV10 relaxation in VASP, 6 runs (99 to 102 atoms): 421 to 1,571 s each on 16 vCPUs (AMD EPYC, Intel Xeon).", "r²SCAN response to a field in VASP, 4 runs (99 to 102 atoms): 1,094 to 1,932 s each on 16 vCPUs (AMD EPYC, Intel Xeon).", "r²SCAN+rVV10 force constants in VASP, 4 runs (99 to 102 atoms): 773 to 1,303 s each on 16 vCPUs (AMD EPYC, Intel Xeon).", "r²SCAN+rVV10 elastic constants in VASP, 6 runs (99 to 102 atoms): 807 to 1,632 s each on 16 vCPUs (AMD EPYC, Intel Xeon).", "HSE06 levels in VASP, 4 runs (99 to 102 atoms): 200 to 330 s each on 16 vCPUs (AMD EPYC, Intel Xeon).", "r²SCAN optical spectrum in VASP, 4 runs (99 to 102 atoms): 639 to 1,158 s each on 16 vCPUs (AMD EPYC, Intel Xeon)."]}